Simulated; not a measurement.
{"material": "amorphous Si₆₉H₂₀N₁₁ at 2.355 g/cm³", "family": "covalent amorphous films", "design": {"base": "Si", "second": "N", "second_percent": 11, "third": "H", "third_percent": 20, "fourth": null, "fourth_percent": 0, "packing": 101}, "nominal_atomic_percent": {"H": 20.0, "N": 11.0, "Si": 69.0}, "method": "One cell of this glass, which learned potentials quenched from the melt and DFT then relaxed. One cell's values scatter about the glass's. Springs hindered gas molecules from forming while it was hot, and where there is Si they also hinder any O from bonding to C or H. The density is an input. So fast a quench leaves far more dangling bonds than a real film has, and the composition may really crystallise or unmix. VASP then calculated the cells in r²SCAN+rVV10 at one k-point, without spin. A cell counts as relaxed if no force is over 0.15 eV/Å. A learned potential proposes how the ions follow a strain or a field, and directions in which it slides are pinned. That can leave one cell's modulus a fifth too high. The moduli are Voigt's averages, an upper bound. Neighbours are counted within 0.4 Å of the sum of their covalent radii but not across four-membered rings, and their means are over the atoms other than hydrogen. The mean bond length averages each kind of bond's median, and leaves out bonds to hydrogen. The formation energy is from the elements' crystals and molecules, whose runs had their own cutoff and k-meshes, with no correction. The electrons' responses are plain r²SCAN's. The spectrum is of independent electrons on a finer mesh, with the empty bands raised by HSE06's shift. The index is at 633 nm, from ε∞ in a finite field, with that spectrum's dispersion. A defect's absorption can pull a cell's index below √ε∞.", "check_against_measurements": {"summary": "Against measurements on deposited films, at their measured densities, this method's mean error, and its root-mean-square error in a change, were: Young's modulus 15% high and 31% (9 cases, and 4 with no value); index 31% high and 76% (10 cases, and 7 with no value); dielectric constant κ 4% low and 23% (13 cases, and 1 with no value). Over amorphous materials of all sorts, they were 1% high and 2% for 50 bond lengths, and 1% high and 13% for 53 coordination numbers. The index did no better than predicting no change. No formation energy or thermal conductivity was compared.", "properties": {"Young's modulus": {"bar": "missed, with an error in a change of 31%, against a bar of 22% and 143% for predicting no change", "least_change_taken_as_resolved": "37%"}, "dielectric constant κ": {"bar": "missed, with an error in a change of 23%, against a bar of 15% and 40% for predicting no change", "least_change_taken_as_resolved": "27%"}, "mean bond length": {"bar": "missed, with an error in a change of 2.7% among films, against a bar of 2% and 22% for predicting no change", "least_change_taken_as_resolved": "4%"}, "mean coordination number": {"bar": "missed, with an error in a change of 13% (15% among films), against a bar of 10% and 69% for predicting no change", "least_change_taken_as_resolved": "17%"}}, "failed": {"refractive index": "an error in a change of 76%, against a bar of 3.5% and 18% for predicting no change"}}, "atoms_in_the_cell": {"H": 23, "N": 13, "Si": 80}, "density_g_per_cm3": 2.355, "youngs_modulus_gpa": 104.891, "mean_coordination": 3.903, "mean_bond_length_angstrom": 2.201, "formation_energy_ev_per_atom": 0.006, "pressure_gpa": 3.961, "bulk_modulus_gpa": 77.214, "shear_modulus_gpa": 41.179, "hse06_gap_between_levels_at_gamma_ev": 0.188, "failures": ["It gave no response to a field. Its ε∞ was very uneven or far too large, as a level in the gap can make it, and is left out."], "structure_from_the_learned_potential": {"cubic_cell_side_angstrom": 12.002, "positions_angstrom": {"H": [[5.527, 9.387, 1.47], [4.112, 0.418, 7.109], [2.051, 4.467, 6.397], [8.708, 4.182, 9.371], [2.591, 6.989, 1.809], [4.655, 8.161, 4.519], [6.687, 5.466, 1.961], [3.332, 1.534, 9.353], [6.781, 10.214, 2.912], [6.906, 7.47, 1.996], [4.328, 10.373, 4.801], [3.385, 1.997, 2.07], [2.532, 1.228, 7.221], [2.957, 11.808, 5.516], [0.044, 7.356, 1.256], [4.014, 8.292, 2.623], [9.263, 0.497, 2.085], [0.355, 3.951, 4.004], [3.625, 1.807, 4.309], [2.281, 3.569, 4.352], [3.458, 10.123, 6.657], [2.199, 4.866, 2.429], [11.689, 5.079, 1.948]], "N": [[0.531, 11.871, 1.113], [0.045, 1.582, 8.546], [11.304, 2.677, 6.029], [4.247, 10.553, 3.806], [2.091, 1.896, 6.574], [2.84, 1.197, 1.777], [3.644, 0.1, 11.387], [11.505, 4.426, 8.091], [6.341, 0.066, 4.487], [2.836, 10.395, 1.502], [5.314, 11.939, 1.651], [1.174, 0.846, 3.917], [0.271, 2.494, 1.814]], "Si": [[3.581, 6.891, 0.711], [8.4, 6.742, 7.112], [10.746, 4.204, 6.566], [11.963, 0.097, 4.986], [1.287, 8.581, 3.887], [3.218, 9.492, 2.94], [10.649, 8.861, 10.582], [5.042, 0.051, 8.207], [7.393, 7.124, 9.216], [5.638, 7.984, 1.026], [9.596, 3.026, 3.318], [0.414, 4.248, 11.083], [7.581, 10.676, 11.283], [1.178, 1.1, 2.183], [11.59, 3.131, 9.267], [9.603, 6.701, 10.269], [8.568, 7.179, 1.799], [5.662, 4.424, 2.235], [6.65, 8.516, 11.046], [6.269, 1.857, 8.911], [10.632, 7.283, 7.102], [4.844, 5.049, 4.269], [10.492, 9.495, 6.518], [6.626, 10.544, 7.466], [4.705, 6.872, 7.17], [2.676, 7.674, 10.73], [11.354, 0.244, 11.829], [3.257, 4.468, 9.166], [0.297, 1.55, 6.844], [9.732, 10.444, 0.147], [9.223, 3.245, 0.236], [6.395, 3.792, 7.694], [3.694, 1.736, 10.791], [5.548, 7.1, 5.038], [1.408, 6.573, 5.024], [8.968, 9.658, 4.619], [2.408, 7.279, 7.063], [1.186, 10.266, 0.922], [1.81, 6.299, 9.077], [2.62, 3.647, 11.279], [4.541, 8.956, 10.133], [11.936, 8.616, 2.052], [11.657, 3.816, 2.722], [5.699, 11.195, 3.169], [8.389, 1.282, 6.297], [8.206, 11.075, 9.091], [4.306, 4.76, 0.409], [11.477, 5.981, 8.916], [9.163, 6.322, 3.846], [7.786, 7.705, 5.1], [8.34, 1.556, 1.568], [7.566, 11.288, 5.474], [11.43, 2.567, 0.279], [1.701, 10.632, 9.151], [5.518, 5.446, 8.998], [2.572, 4.943, 3.867], [11.135, 6.073, 5.214], [8.136, 4.391, 4.438], [2.138, 9.604, 7.121], [10.352, 10.36, 8.735], [7.065, 2.823, 3.055], [11.906, 0.047, 9.438], [0.973, 9.239, 10.849], [10.251, 1.661, 5.033], [3.672, 11.866, 1.087], [6.556, 0.451, 0.499], [0.494, 9.961, 5.533], [5.76, 8.586, 8.199], [9.36, 2.935, 9.913], [9.688, 9.256, 2.227], [2.531, 1.073, 4.94], [6.473, 1.726, 4.978], [5.936, 2.317, 11.129], [8.401, 4.405, 6.741], [8.43, 1.279, 8.613], [3.799, 11.107, 9.965], [5.032, 3.392, 5.909], [8.479, 5.53, 0.034], [2.962, 3.477, 7.015], [6.291, 4.707, 11.181]]}}, "structure_relaxed_by_dft": {"cubic_cell_side_angstrom": 12.002, "positions_angstrom": {"H": [[5.503, 9.481, 1.269], [4.163, 0.386, 7.099], [2.023, 4.347, 6.373], [8.721, 4.272, 9.337], [2.476, 7.151, 1.761], [4.657, 8.225, 4.633], [6.487, 5.602, 1.963], [3.245, 1.49, 9.371], [6.781, 10.177, 2.851], [7.156, 7.561, 2.139], [4.338, 10.454, 4.819], [3.399, 1.973, 2.144], [2.488, 1.113, 7.239], [2.902, 11.689, 5.542], [0.017, 7.36, 1.251], [4.114, 8.302, 2.628], [9.221, 0.563, 2.085], [0.429, 4.031, 3.987], [3.679, 1.691, 4.368], [2.366, 3.508, 4.244], [3.498, 10.092, 6.658], [2.27, 4.957, 2.416], [11.707, 5.068, 1.931]], "N": [[0.557, 11.864, 1.096], [0.004, 1.571, 8.533], [11.324, 2.658, 5.986], [4.276, 10.567, 3.813], [2.077, 1.793, 6.578], [2.839, 1.204, 1.793], [3.617, 0.096, 11.403], [11.499, 4.404, 8.047], [6.384, 0.061, 4.471], [2.84, 10.389, 1.542], [5.313, 11.95, 1.65], [1.179, 0.811, 3.92], [0.236, 2.474, 1.838]], "Si": [[3.431, 6.872, 0.656], [8.434, 6.643, 7.058], [10.734, 4.179, 6.523], [11.943, 0.063, 4.954], [1.33, 8.539, 3.893], [3.27, 9.472, 2.958], [10.665, 8.875, 10.611], [5.073, 0.046, 8.226], [7.58, 6.957, 9.196], [5.277, 8.265, 0.468], [9.586, 3.069, 3.299], [0.376, 4.255, 11.108], [7.585, 10.738, 11.288], [1.173, 1.096, 2.188], [11.585, 3.142, 9.26], [9.707, 6.702, 10.3], [8.568, 7.183, 1.803], [5.558, 4.497, 2.332], [6.905, 8.491, 10.877], [6.28, 1.871, 8.923], [10.643, 7.256, 7.079], [4.841, 5.116, 4.408], [10.511, 9.46, 6.522], [6.702, 10.56, 7.537], [4.782, 7.0, 7.373], [2.596, 7.609, 10.645], [11.358, 0.234, 11.833], [3.267, 4.381, 9.166], [0.268, 1.51, 6.825], [9.731, 10.453, 0.177], [9.202, 3.251, 0.24], [6.365, 3.805, 7.698], [3.636, 1.739, 10.801], [5.547, 7.177, 5.187], [1.421, 6.53, 5.034], [8.962, 9.652, 4.637], [2.446, 7.259, 7.071], [1.211, 10.253, 0.93], [1.814, 6.206, 9.016], [2.558, 3.628, 11.295], [4.493, 8.976, 10.302], [11.958, 8.614, 2.067], [11.663, 3.826, 2.749], [5.732, 11.19, 3.154], [8.38, 1.335, 6.285], [8.286, 11.156, 9.116], [4.211, 4.741, 0.493], [11.503, 5.962, 8.878], [9.16, 6.296, 3.843], [7.802, 7.698, 5.109], [8.26, 1.587, 1.548], [7.582, 11.294, 5.51], [11.407, 2.559, 0.289], [1.719, 10.643, 9.127], [5.493, 5.407, 9.049], [2.6, 4.931, 3.869], [11.128, 6.052, 5.187], [8.053, 4.39, 4.384], [2.164, 9.58, 7.11], [10.385, 10.337, 8.734], [6.975, 2.846, 3.009], [11.919, 0.045, 9.437], [0.992, 9.261, 10.835], [10.237, 1.665, 4.982], [3.665, 11.868, 1.105], [6.516, 0.485, 0.467], [0.518, 9.94, 5.528], [5.987, 8.615, 8.46], [9.348, 3.018, 9.897], [9.723, 9.255, 2.24], [2.544, 0.964, 4.943], [6.453, 1.741, 4.953], [5.874, 2.358, 11.124], [8.38, 4.319, 6.659], [8.46, 1.344, 8.599], [3.8, 11.124, 9.972], [4.999, 3.361, 5.931], [8.454, 5.526, 0.022], [2.93, 3.377, 7.036], [6.187, 4.727, 11.222]]}}, "run_times": ["melt and quenches on learned NEPs in LAMMPS, and an anneal on PET-MAD-S 1.6, 6 runs (116 atoms): 5,629 to 7,673 s each on 4 vCPUs (AMD EPYC).", "r²SCAN+rVV10 relaxation in VASP, 6 runs (116 atoms): 468 to 2,262 s each on 16 vCPUs (AMD EPYC, Intel Xeon).", "r²SCAN response to a field in VASP, 4 runs (116 atoms): 1,038 to 3,232 s each on 16 vCPUs (AMD EPYC, Intel Xeon).", "r²SCAN+rVV10 force constants in VASP, 4 runs (116 atoms): 594 to 1,148 s each on 16 vCPUs (AMD EPYC, Intel Xeon).", "r²SCAN+rVV10 elastic constants in VASP, 6 runs (116 atoms): 834 to 2,010 s each on 16 vCPUs (AMD EPYC, Intel Xeon).", "HSE06 levels in VASP, 4 runs (116 atoms): 101 to 311 s each on 16 vCPUs (AMD EPYC, Intel Xeon).", "r²SCAN optical spectrum in VASP, 4 runs (116 atoms): 474 to 820 s each on 16 vCPUs (AMD EPYC, Intel Xeon)."]}